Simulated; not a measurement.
{"formula": "AgPdIrO6", "space_group": "P-31c", "property": "relaxed structure and formation energy", "method": {"name": "r²SCAN", "program": "Our DFT code, and our DFT code for spin–orbit coupling, in r²SCAN's locally collinear form", "known_error": "On oxides and halides in our tests, it missed measured formation enthalpies by 0.07 eV per atom and volumes by 1% on average. Its competing phases and elements may have used any of our builds. Put on one zero, their energies agreed within 0.13 meV per atom in nine of ten, but about one magnetic run in fifty ended in another state."}, "notes": ["A learned potential took the relaxation's first steps, and DFT finished it. No distortion of lower symmetry was looked for, except any that an order of spins or orbitals brings, so the crystal may be unstable against one.", "The values with spin–orbit coupling rest on a further run, with no atom moved and the spins started along c. All the others leave it out. In our tests on six compounds, our DFT code and VASP differed by 0.01 eV per atom on average in the coupling's effect on the formation energy.", "The hull is built from a list of measured and predicted phases of these elements, in the same method. Most of those were relaxed by a learned potential and then loosely by DFT, which in a few left the potential's cell as it was.", "In our tests the cohesive energies of 22 transition metals missed by 0.4 eV per atom on average, and a compound carries its elements' errors in proportion.", "The states at the Fermi level are averaged over about 0.1 eV.", "The formation energy is relative to fcc Ag, fcc Pd (ferromagnetic in r²SCAN, unlike the real metal; the moments lower that metal by about 10 meV per Pd atom), fcc Ir and O₂ molecules.", "Our list of phases has no other structure of this formula, so none was compared.", "Without a U, r²SCAN can turn an insulating oxide or halide with moments into a metal.", "The magnetic orders were compared without spin–orbit coupling, which is strong on Ir, and can change which is lowest.", "r²SCAN can give a metal moments that are too large, or that the real one lacks, and can choose the wrong order."], "caution": "Some of these results are doubtful; see the notes after them.", "structure": {"cell": {"a": 5.172, "c": 9.217}, "sites": [["Ag", "2b", 0, 0, 0], ["Pd", "2c", "1/3", "2/3", 0.25], ["Ir", "2d", "2/3", "1/3", 0.25], ["O", "12i", 0.01, 0.3733, 0.6348]], "relaxed_in": "r²SCAN", "before_relaxation": {"source": "a calculated one from the Alexandria database", "space_group": "P-31c", "cell": {"a": 5.264, "c": 9.363}, "sites": [["Ag", "2b", 0, 0, 0], ["Pd", "2c", "1/3", "2/3", 0.25], ["Ir", "2d", "2/3", "1/3", 0.25], ["O", "12i", 0.0115, 0.3761, 0.6352]]}}, "values": {"formation_energy_eV_per_atom": -0.462, "energy_above_hull_meV_per_atom": 72, "cohesive_energy_eV_per_atom": 3.92, "band_gap_eV": 0.0, "states_at_fermi_level_per_eV_per_atom": 0.24, "unenhanced_sommerfeld_coefficient_mJ_per_K2_per_mol_of_atoms": 0.56, "density_g_per_cm3": 7.82, "volume_Å3_per_atom": 11.86, "magnetic_order": "ferromagnetic", "kind_of_order_is_decided_in_this_method": false, "net_moment_μB_per_formula_unit": 1.94, "formation_energy_with_spin_orbit_eV_per_atom": -0.476, "band_gap_with_spin_orbit_eV": 0.0, "states_at_fermi_level_with_spin_orbit_per_eV_per_atom": 0.27, "dimensions_of_bonding": 3, "is_polar": false, "nearest_neighbours_Å": {"Ir–O": 1.92, "Pd–O": 1.99, "Ag–O": 2.27}, "neighbours": {"Ag": "6 O at 2.27 Å [AgO₆ octahedron, angles 87 to 93°]", "Pd": "6 O at 1.99 Å [PdO₆ octahedron, angles 79 to 94°]", "Ir": "6 O at 1.92 Å [IrO₆ octahedron, angles 82 to 94°]", "O": "1 Ir at 1.92 Å, 1 Pd at 1.99 Å (Ir–O–Pd 100°) and 1 Ag at 2.27 Å"}, "shortest_distances_of_other_pairs_Å": {"Pd–Ir": 2.99, "Ag–Pd": 3.77, "Ag–Ir": 3.77}, "lowest_mixture_of_other_formulas": [{"formula": "Ag2Ir2O7", "space_group": "Fd-3m", "share_of_atoms": 0.407, "formation_energy_eV_per_atom": -0.6, "structure_is_from": "Alexandria"}, {"formula": "AgPd3O6", "space_group": "Cmmm", "share_of_atoms": 0.37, "formation_energy_eV_per_atom": -0.489, "structure_is_from": "OQMD"}, {"formula": "O2", "space_group": "C2/m", "share_of_atoms": 0.111, "formation_energy_eV_per_atom": -0.028, "structure_is_from": "the Materials Project"}, {"formula": "IrO2", "space_group": "P4_2/mnm", "share_of_atoms": 0.111, "formation_energy_eV_per_atom": -0.949, "structure_is_from": "the Materials Project"}], "energy_above_that_mixture_meV_per_atom": 72}, "notes_on_the_results": {"notes": ["Through its 6 O, Ag shares corners with 6 Pd and 6 Ir. Through its 6 O, Pd shares edges with 3 Ir, and corners with 6 Ag. Through its 6 O, Ir shares edges with 3 Pd, and corners with 6 Ag.", "The magnetic order is undecided, since the lowest states are too close to rank with confidence.", "It has no gap, as the valence and conduction bands overlap, by at least 0.24 eV.", "With spin–orbit coupling it has no gap, as the valence and conduction bands, of both spins together, overlap by at least 0.25 eV. Without it there is none, as they overlap by at least 0.24 eV. The two overlaps come from different k-points, so a change in them needn't all be the coupling's.", "With spin–orbit coupling, Ir's spin density can point many ways within each atom, and r²SCAN has no unique form for that. The run with it takes the locally collinear form, which follows the spin's direction at each point. The gap and Ir's spin can depend strongly on that choice, and on the code. The projected form, which is our DFT code's default and takes only the spin along one axis, tends to give narrower gaps, and the multicollinear form wider ones. None is known to be the most accurate. We haven't tested this form's energies or densities of states against another code."]}, "run_times": {"relaxation_and_ground_state": ["The learned potential PET-MAD, first guess at the structure, which DFT may not use (18 atoms): 10 s on 4 vCPUs (Intel Xeon).", "Our DFT code, r²SCAN single point, 3 runs (18 atoms): from 11 s (48 k-points, spin-polarised) to 20 s (144 k-points, spin-polarised, light settings) on 4 vCPUs, summing to 44 s.", "Our DFT code, r²SCAN single point, 18 runs (spin-polarised): from 7 s (18 atoms, 196 k-points, light settings) to 75 s (36 atoms, 300 k-points) on 16 vCPUs, summing to 5.7 min.", "Our DFT code, r²SCAN relaxation, 2 runs (spin-polarised, 7 steps): 20 s (18 atoms, 245 k-points) and 51 s (36 atoms, 90 k-points) on 16 vCPUs (AMD EPYC).", "Our DFT code, r²SCAN single point with band energies, 4 runs (18 atoms, 600 k-points, spin-polarised): from 22 s (bands at 45 k-points) to 48 s (bands at 442 k-points) on 16 vCPUs (AMD EPYC), summing to 2.1 min.", "Our DFT code, r²SCAN single point with band energies (18 atoms, 144 k-points, bands at 17 k-points, with the density of states on a finer mesh, spin-polarised): 2.0 min on 4 vCPUs (Intel Xeon).", "Our DFT code, r²SCAN+SOC single point with band energies (18 atoms, 144 k-points, bands at 17 k-points, with a search for the band edges over many further k-points, with the density of states on a finer mesh): 35 min on 4 vCPUs (Intel Xeon).", "Together these used 5.0 vCPU-hours."]}}